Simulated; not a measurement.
{"formula": "Rb2Pt3S4", "space_group": "Fmmm", "property": "point defect", "of": {"defect": "interstitial Pt"}, "method": {"name": "r²SCAN+rVV10 supercell at one k-point, searched from several starting structures in PBEsol, corrected for its size, and set against HSE06's band edges", "program": "VASP 6.6.1, with our DFT code for the band edges and the permittivity, and pydefect 0.10.1 for the correction"}, "notes": ["Charges from +4 to −2 were calculated, in a supercell of 54 atoms whose images lie 10.9 Å apart. There, at one mean-value k-point, away from Γ, VASP relaxed 20 defect structures with PBEsol, and then, with r²SCAN+rVV10, the best at each charge that the defect held. A relaxation stops, often at its first step in the second functional, once it is predicted to gain under 4 meV more in the first or 8 meV in the second, and that gain is counted. One that runs out of steps may have up to 50 meV left. The size correction (after Kumagai and Oba) uses a static permittivity of 6.9 to 10.1 by axis.", "The remaining notes are on the crystal's structure and ground state.", "The gap in r²SCAN+rVV10 is typically 20 to 30% too narrow, by our tests."], "caution": "Some of these results are doubtful; see the notes after them.", "structure": {"cell": {"a": 6.344, "b": 10.894, "c": 12.715}, "sites": [["Rb", "8i", 0, 0, 0.3479], ["Pt", "4a", 0, 0, 0], ["Pt", "8e", 0.25, 0.25, 0], ["S", "16m", 0, 0.1671, 0.1172]], "relaxed_in": "r²SCAN+rVV10", "starting_structure": "a measured one from the Crystallography Open Database"}, "values": {"host_band_gap_eV": 2.37, "stable_charges": [2, 1, 0], "transition_levels": [{"charges": "+2/+1", "above_valence_band_eV": 0.2, "below_conduction_band_eV": 2.17}, {"charges": "+1/0", "above_valence_band_eV": 0.61, "below_conduction_band_eV": 1.76}], "formation_energy_with_fermi_level_at_valence_band_top_eV": {"+2": 1.0, "+1": 1.2, "0": 1.81, "-2": 6.84}, "formation_energy_with_fermi_level_in_mid_gap_eV": 1.81, "growth_for_these_energies": {"favours_the_defect": "most", "chemical_potentials_from_elements_at_0_K_eV": {"Pt": 0.0}, "in_equilibrium_with": ["the phases into which the crystal would decompose, in its place", "elemental Pt"]}, "opposite_growth": {"chemical_potentials_from_elements_at_0_K_eV": {"Pt": -0.15}, "in_equilibrium_with": ["the phases into which the crystal would decompose, in its place", "solid PtS from the Materials Project", "solid Rb₂PtS₂ from the Materials Project", "solid RbPt₂S₃ (structure by analogy)"], "adds_to_formation_energy_eV": 0.15}, "unpaired_electrons": {"+2": 0, "+1": 1, "0": 0}, "capture_of_a_carrier": {"charge_before": 1, "captures": "electron", "zero_phonon_line_eV": 1.76, "relaxation_energy_eV": 0.24, "mean_phonon_energy_meV": 20, "huang_rhys_factor": 12.0, "classical_barrier_to_nonradiative_capture_eV": 2.39, "emission_peak_if_radiative_eV": 1.52, "emission_width_at_300_K_eV": 0.27}}, "ground_state": {"method": "r²SCAN+rVV10", "program": "our DFT code", "energy_above_hull_meV_per_atom": 16, "magnetic_order": "none"}, "notes_on_the_results": {"notes": ["Aligned by the mean electrostatic potential, HSE06's valence-band top lies 0.49 eV below r²SCAN+rVV10's, and its conduction-band bottom 0.35 eV above r²SCAN+rVV10's, whose gap is 1.53 eV with the supercell's settings. These values leave out spin–orbit coupling, which narrows the ground state's gap by 0.02 eV. Unless it is said below, a deep level stays put while those edges move, so its depth changes by that edge's shift.", "No negative state was found to be stable in the gap (though the crossing (0/−2) lies only 0.15 eV inside the conduction band).", "At a charge of +2, it has 3 S at 2.28 to 2.39 Å and 1 Pt at 2.73 Å. At a charge of +1, with one unpaired electron and 40% of the atoms' spin on two Pt, it has 3 S at 2.29 to 2.41 Å. At a charge of 0, it has 3 S at 2.26 to 2.42 Å.", "At a charge of −2 it or the atoms near it can rearrange, but the best such structure that was found misses being stable by 0.30 eV where it comes nearest: it has 4 S at 2.44 to 2.48 Å.", "These energies put the crystal 16 meV per atom above its competing phases of other formulas, which is within the functional's error, so it is taken as level with them, which narrows the chemical potentials' range or fixes them.", "At a charge of +1 the defect can capture an electron from the conduction-band bottom, which frees 1.76 eV. The atoms then move, by 4.0 amu^½ Å in mass-weighted distance, and give 0.24 eV to phonons, so the emission peaks at 1.52 eV. Of that relaxation, 0.08 eV is the correction for the cell's size, mostly for the ions' polarisation beyond it. The motion and its forces are only those within the cell. By the forces that set off that motion, the phonons' mean energy is 20 meV, and so the Huang–Rhys factor is 12. That makes the band 0.16 eV wide at half its height in the cold, and 0.27 eV at 300 K. The two states' parabolas cross 2.4 eV up, which is the classical barrier to capture without light. Any error in HSE06's gap passes into these energies. Stiff modes rule the phonons' mean energy, so the Huang–Rhys factor is a lower bound. This isn't the light of a transition within Pt's own d or f shells, which wasn't calculated. In our tests in GaN, this method's emission peaks were 0.15 to 0.9 eV too low.", "Where Pt has a partly filled d or f shell, its levels are less sure, since r²SCAN misplaces such a shell. That near the valence-band top, and at so high a charge, (+2/+1) may not lie in the gap at all, given the error of the correction for the cell's size.", "These further numbers aren't settled. A state at a charge of −1 isn't counted, since a carrier is too loosely held for this method to be trusted on its energy. If it is counted, then by r²SCAN+rVV10's own states, at +4, +3, +2, +1, 0, −1 and −2, (0/−1) lies 0.01 eV below the conduction-band bottom. A carrier in a wide orbital is counted from its band edge there, and moves with it from r²SCAN to HSE06. The energy of so spread an electron depends on the cell. At its one k-point, the perfect crystal's lowest empty level lies 0.08 eV above the conduction-band bottom.", "These numbers aren't settled, and are only for information. With the Fermi level at the valence-band top, the formation energy came out at 3.63 eV at a charge of +4 and 2.22 eV at +3.", "The level (+2/+1) lies inside r²SCAN's own valence band, and would leave the gap if it moved with that edge to HSE06's. Each charge's spin was chosen at a k-point that splits degenerate levels, and in PBEsol unless another came close there, so a higher one may be the true one. Only its likeliest places were calculated, so a lower one may have been missed. Only the nearest neighbours are listed, so longer bonds may be left out.", "Another form of this crystal is 1 meV per atom lower, so this one may be unstable to a distortion that this supercell can't hold."], "on_the_method": {"known_error": "This sort of defect wasn't checked systematically, but donors' levels deeper than 0.1 eV were 0.4 eV from measured ones on average, and anion vacancies' 0.6 eV; formation energies were 0.5 eV off for Schottky and Frenkel pairs, nearly all in halides, and a like calculation of neutral oxygen vacancies was 0.8 eV off."}}, "run_times": {"this_property": ["Our DFT code, r²SCAN single point, 2 runs (9 atoms): 6 s (45 k-points) and 10 s (180 k-points) on 4 vCPUs (AMD EPYC).", "Our DFT code, r²SCAN single point with band energies, 3 runs (9 atoms, 45 k-points): from 6 s (bands at 15 k-points) to 13 s (bands at 60 k-points) on 4 vCPUs (AMD EPYC), summing to 27 s.", "Our DFT code, HSE06 single point with band energies (9 atoms, 45 k-points, bands at 6 k-points): 73 s on 16 vCPUs (Intel Xeon).", "Our DFT code, r²SCAN single point with band energies (9 atoms, 5×5×5 k-mesh, bands at 4 k-points): 12 s on 4 vCPUs (Intel Xeon).", "Our DFT code, r²SCAN DFPT Γ-point phonons, permittivity and Born charges with their ground state (9 atoms, 105 k-points, further k-points of its own for the field's response): 27 s on 16 vCPUs (AMD EPYC).", "pydefect, finite-size charge corrections, 27 runs: 1 to 3 s each on 4 vCPUs (AMD EPYC), summing to 67 s.", "Its runs, timed or not, include those on the perfect crystal, and any on an element, but not those behind its hull of competing phases."]}}